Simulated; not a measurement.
{"formula": "KTlSr2Br6", "space_group": "R3", "property": "orbital make-up of the electronic states", "method": {"name": "r²SCAN+rVV10, with Löwdin's projections of the states", "program": "our DFT code", "known_error": "In our tests on 61 crystals, our DFT code and VASP agreed within 0.05 eV on a centre and 1 point on a share nine times in ten, but another choice of orbitals often changes a share by 10 to 60% of itself, and typically moves a centre by 0.1 eV, or by 0.3 for an early metal's d and 0.7 for a metal's p."}, "notes": ["Our DFT code projects the states on free atoms' orbitals, made orthogonal by Löwdin's method, and our own script averages over energy, so counts and shares are approximate.", "A shell's centre is the mean energy of the middle 80% of its filled states, over all its element's atoms, and its marks are the means around their 10% and 90% points. Its count includes its share of the bonds, so a formally empty shell has one too.", "Energies are from the valence-band top, and states are counted down to −17 eV. A shell may have gaps between its marks, so its centre is a mean and needn't be a level. Weight in a distant band can pull a mark far out, and the centre too.", "The shares of the highest filled and the lowest empty state are means over any states that are degenerate with them. Those within 0.3 eV can differ, since a flatter band nearby can outweigh that state.", "The rest of the states lies in shells that aren't named, such as most elements' outer s, or in no orbital, as between the atoms. Most metals' empty p shells aren't projected on, so their neighbours' counts and shares take in part of that weight.", "The empty d shell of Sr is projected on for the shares, and not for the counts.", "The d shell of Sr is wide enough to take in part of the neighbours' states, so its weight in the filled states can be too high.", "These states are calculated without spin–orbit coupling, which would split Br 4p and Tl 6p.", "The remaining notes are on the crystal's structure and ground state.", "Without spin–orbit coupling, the gap in r²SCAN+rVV10 of a halide of Tl or Pb is typically about 10% too narrow.", "With spin–orbit coupling a gap in r²SCAN+rVV10 is usually too narrow, so it needn't be nearer the real one than the gap without."], "structure": {"cell": {"a": 8.066, "c": 20.161}, "sites": [["K", "3a", 0, 0, 0], ["Tl", "3a", 0, 0, 0.5017], ["Sr", "3a", 0, 0, 0.2872], ["Sr", "3a", 0, 0, 0.7858], ["Br", "9b", 0.0197, 0.6191, 0.5477], ["Br", "9b", 0.0219, 0.3934, 0.0488]], "relaxed_in": "r²SCAN+rVV10", "starting_structure": "a calculated one from the Alexandria database"}, "values": {"filled_shells": {"K 3p": {"electrons_per_atom": 6.0, "centre_eV": -12.08, "lower_mark_eV": -12.2, "upper_mark_eV": -12.0}, "Tl 6s": {"electrons_per_atom": 2.0, "centre_eV": -3.12, "lower_mark_eV": -4.0, "upper_mark_eV": -0.1}, "Tl 6p": {"electrons_per_atom": 0.8, "centre_eV": null, "lower_mark_eV": null, "upper_mark_eV": -1.1}, "Br 4p": {"electrons_per_atom": 5.7, "centre_eV": -1.31, "lower_mark_eV": -2.1, "upper_mark_eV": -0.7}}, "shares_within_0.3_eV_of_the_valence_band_top_percent": {"Br 4p": 72, "Tl 6s": 24, "Sr 4d": 3, "the rest": 1}, "shares_within_0.3_eV_of_the_conduction_band_bottom_percent": {"Tl 6p": 67, "Br 4p": 7, "Sr 4d": 6, "the rest": 20}, "shares_of_the_highest_filled_state_percent": {"Br 4p": 71, "Tl 6s": 25, "Sr 4d": 2, "the rest": 1}, "shares_of_the_lowest_empty_state_percent": {"Tl 6p": 68, "Br 4p": 6, "Sr 4d": 5, "the rest": 21}}, "ground_state": {"method": "r²SCAN+rVV10", "program": "our DFT code", "energy_above_hull_meV_per_atom": 59, "magnetic_order": "none"}, "notes_on_the_results": {"notes": ["Part of Tl 6p lies far down, among the s bands, which pull its lower mark down to −13.5 eV, and can pull its centre too, which comes out at −3.44 eV, so neither is given as a value.", "The highest energy at which K 3p holds most of the states is −12.04 eV, and the next band begins 2.45 eV above that."]}, "run_times": {"this_property": ["Our DFT code, r²SCAN+rVV10 single point with density of states, 2 runs (10 atoms, 4×4×4 k-mesh, 9×9×9 k-mesh for the density of states): 21 to 55 s each on 16 vCPUs.", "Of these, the runs added for the analysis of the shells (methods run: r²SCAN+rVV10) used 15 vCPU-minutes.", "Of these, the runs added for the analysis of the band edges (methods run: r²SCAN+rVV10) used 5.6 vCPU-minutes.", "A calculation may also rest on runs that weren't added for it."]}}